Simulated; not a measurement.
{"formula": "ScPd4Ga3", "space_group": "R-3m", "property": "relaxed structure and formation energy", "method": {"name": "r²SCAN", "program": "dft", "known_error": "On alloys and other crystals with few anions or none in our tests, it missed measured formation enthalpies by 0.05 eV per atom and volumes by 1.5% on average. Its competing phases and elements may have used any of our builds. Put on one zero, their energies agreed within 0.13 meV per atom in nine of ten, but about one magnetic run in fifty ended in another state."}, "notes": ["A learned potential took the relaxation's first steps, and DFT finished it. No distortion of lower symmetry was looked for, except any that an order of spins or orbitals brings, so the crystal may be unstable against one.", "The hull is built from a list of measured and predicted phases of these elements, in the same method. Most of those were relaxed by a learned potential and then loosely by DFT, which in a few left the potential's cell as it was.", "In our tests the cohesive energies of 22 transition metals missed by 0.4 eV per atom on average, and a compound carries its elements' errors in proportion.", "The states at the Fermi level are averaged over about 0.1 eV.", "A label such as Pd1 counts that element's sites, in the structure's order.", "The formation energy is relative to hcp Sc (ferromagnetic in r²SCAN, unlike the real metal; the moments lower that metal by about 40 meV per Sc atom), fcc Pd (ferromagnetic in r²SCAN, unlike the real metal; the moments lower that metal by about 10 meV per Pd atom) and α-Ga.", "Our list of phases has no other structure of this formula, so none was compared."], "values": {"formation_energy_eV_per_atom": -0.727, "energy_above_hull_meV_per_atom": 55, "cohesive_energy_eV_per_atom": 4.35, "band_gap_eV": 0.0, "states_at_fermi_level_per_eV_per_atom": 0.38, "unenhanced_sommerfeld_coefficient_mJ_per_K2_per_mol_of_atoms": 0.9, "density_g_per_cm3": 9.24, "volume_Å3_per_atom": 15.26, "magnetic_order": "none", "dimensions_of_bonding": 3, "is_polar": false, "nearest_neighbours_Å": {"Pd–Ga": 2.49, "Sc–Pd": 2.79}, "neighbours": {"Sc": "8 Pd at 2.79 Å and 6 Ga at 3.06 Å", "Pd1": "7 Ga (3 at 2.68, 1 at 2.70 and 3 at 2.79 Å), 1 Sc at 2.79 Å and 6 Pd (3 at 3.01 and 3 at 3.07 Å)", "Pd2": "5 Ga (1 at 2.49, 3 at 2.62 and 1 at 2.78 Å), 3 Sc at 2.79 Å and 3 Pd at 3.07 Å", "Ga1": "8 Pd (2 at 2.49 and 6 at 2.68 Å) [cube]", "Ga2": "8 Pd at 2.62 to 2.79 Å and 3 Sc at 3.06 Å"}, "shortest_distances_of_other_pairs_Å": {"Ga–Ga": 3.19}, "lowest_mixture_of_other_formulas": [{"formula": "ScPd3Ga2", "space_group": "P6_3/mmc", "share_of_atoms": 0.75, "formation_energy_eV_per_atom": -0.824, "structure_is_by_analogy": true}, {"formula": "PdGa", "space_group": "P2_13", "share_of_atoms": 0.25, "formation_energy_eV_per_atom": -0.656, "structure_is_from": "the Materials Project"}], "energy_above_that_mixture_meV_per_atom": 55}, "structure": {"cell": {"a": 4.432, "c": 21.534}, "sites": [["Sc", "3a", 0, 0, 0], ["Pd", "6c", 0, 0, 0.1298], ["Pd", "6c", 0, 0, 0.3845], ["Ga", "3b", 0, 0, 0.5], ["Ga", "6c", 0, 0, 0.2553]], "relaxed_in": "r²SCAN", "before_relaxation": {"source": "a calculated one from the Alexandria database", "space_group": "R-3m", "cell": {"a": 4.475, "c": 21.715}, "sites": [["Sc", "3a", 0, 0, 0], ["Pd", "6c", 0, 0, 0.1296], ["Pd", "6c", 0, 0, 0.3836], ["Ga", "3b", 0, 0, 0.5], ["Ga", "6c", 0, 0, 0.2559]]}}, "notes_on_the_results": {"notes": ["No lower state came from starting with parallel spins."]}, "run_times": {"relaxation_and_ground_state": ["The learned potential PET-MAD, first guess at the structure, which DFT may not use (8 atoms): 16 s on 4 vCPUs (Intel Xeon).", "r²SCAN single point, 5 runs (8 atoms): from 5 s (256 k-points, light settings) to 20 s (256 k-points, spin-polarised, light settings) on 4 vCPUs, summing to 56 s.", "r²SCAN relaxation (8 atoms, 338 k-points, 6 steps): 21 s on 4 vCPUs (Intel Xeon).", "r²SCAN single point with band energies (8 atoms, 392 k-points, bands at 180 k-points): 37 s on 4 vCPUs (Intel Xeon).", "Together these used 8.7 vCPU-minutes."]}}